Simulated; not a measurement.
{"formula": "LiUI6", "space_group": "C2", "property": "refractive index and optical absorption", "method": {"name": "r²SCAN+rVV10 by independent particles, moved to HSE06's gap, without excitons, local fields, phonons or spin–orbit coupling", "program": "dft", "known_error": "We have no test on magnets, and in our tests on 54 other crystals with direct gaps over 1.2 eV, it missed the refractive index measured below the gap by 3% on average."}, "notes": ["Spin–orbit coupling, which is left out, splits a partly filled f shell, and may change the gap and this spectrum markedly.", "The onsets share the error of HSE06's gap. We have no test on such magnets, and in our tests on four magnetic dioxides of actinides HSE06 missed the measured gap by 0.3 eV on average.", "The remaining notes are on the crystal's structure and ground state.", "A partly filled 5f shell has several states in r²SCAN, and a calculation can end in one that is up to 0.1 eV per atom above the lowest, with another gap and another ranking of the magnetic orders.", "The ground state's moments on uranium are the spins alone, without the orbital moments that spin–orbit coupling brings. The real moments on uranium, and their order, may be quite different, or they may vanish.", "r²SCAN puts the filled 5f levels of uranium too high and the empty ones too low, so the real gap may be much wider than r²SCAN's, as it was by 1.5 to 2 eV in our tests of three dioxides.", "r²SCAN+rVV10 can choose the wrong magnetic order, or give one to a crystal that really has none."], "caution": "The crystal's structure or ground state is in some doubt; see the notes after the results.", "values": {"refractive_index_at_long_wavelengths": 2.32, "electronic_permittivity": 5.4, "refractive_index_at_589_nm": 2.8, "refractive_index_at_589_nm_by_polarisation": {"along b": 2.69, "at 8° from a": 2.75, "nearly perpendicular to the ab plane": 2.95}, "birefringence_at_long_wavelengths": 0.036, "birefringence_at_589_nm": 0.264, "abbe_number": null, "onset_of_direct_absorption_at_1_per_μm_eV": 1.8, "onset_above_band_gap_eV": 0.11, "onset_of_direct_absorption_at_10_per_μm_eV": 2.05, "direct_absorption_at_589_nm_per_μm": 11, "efficiency_of_an_ideal_solar_cell_0.5_μm_thick_by_direct_absorption_percent": 25.3}, "structure": {"cell": {"a": 7.341, "b": 12.638, "c": 7.233, "beta": 109.1}, "sites": [["Li", "2a", 0, 0, 0], ["U", "2b", 0, 0.1459, 0.5], ["I", "4c", 0.2373, 0.9802, 0.7525], ["I", "4c", 0.2399, 0.3069, 0.7499], ["I", "4c", 0.2547, 0.1446, 0.2619]], "relaxed_in": "r²SCAN+rVV10", "starting_structure": "a calculated one from the Materials Project"}, "ground_state": {"method": "r²SCAN+rVV10", "program": "dft", "energy_above_hull_meV_per_atom": 7, "magnetic_order": "antiferromagnetic"}, "notes_on_the_results": {"notes": ["Every transition is moved up by 0.64 eV, which makes the least direct gap 1.69 eV, as in HSE06. That is also its band gap.", "The transition across r²SCAN+rVV10's least direct gap is forbidden or nearly so: its Kane energy 2|p|²/m is under 0.01 eV. No transition at that point up to 3.0 eV higher has a mean Kane energy of 1 eV.", "Some polarisation reaches 1 per μm at 1.76 eV, and at 1.90 eV all of them do, a spread of 0.14 eV. The first polarisation lies along b and the last at 15° from c, 90° apart.", "Up to 9 eV, the mean ε₂, smoothed by 0.1 eV, has peaks of 4.1 at 2.6 eV, 5.3 at 5.2 eV and 7.2 at 8.1 eV.", "Light of 589 nm lies above the direct gap, so the index there is the real part of a complex one, which we haven't tested and which can change fast with the wavelength. The mean index doesn't rise from 656 nm to 486, where it is 2.83 and 2.63, so it has no Abbe number.", "Sunlight (AM1.5G) offers 22.8 mA/cm² above the band gap of 1.69 eV, of which a film 500 nm thick on a mirror, with no reflection at its front, absorbs 19.8. With only the radiative loss of a perfect absorber with that gap, a film's efficiency would be 25.3%.", "In a magnet one shift for all transitions is crude, and those within an ion's own shell, which colour many such crystals, are missing. With uranium, spin–orbit coupling could lower the edge by anything from almost nothing to about 1.2 eV, and no value from this spectrum is corrected for that. If p, d or f levels of uranium and I form a band edge, spin–orbit coupling mixes them, which can brighten a weak or forbidden transition, though not one that parity forbids, and can shrink the spread between polarisations. r²SCAN+rVV10 misplaces the f levels of uranium, so the transitions from or to them are unreliable.", "The remaining notes are on the crystal's structure and ground state.", "Started from a learned potential's guess instead, DFT relaxes the crystal into another form, with space group P-31m and 39.93 Å³ per atom, which is 8 meV per atom lower.", "The crystal lies 7 meV per atom above another structure of this formula, one from Alexandria in space group P-31m."]}, "run_times": {"this_property": ["HSE06 single point with band energies (16 atoms, 12 k-points, bands at 5 k-points, spin-polarised): 24 min on 16 vCPUs (Intel Xeon).", "HSE06 single point with band energies (16 atoms, 12 k-points, bands at 5 k-points, spin-polarised): 9.2 min on 32 vCPUs (Intel Xeon).", "PBEsol+U single point, 3 runs (16 atoms, 4 k-points, spin-polarised): 23 s to 1.9 min each on 4 vCPUs (Intel Xeon), summing to 3.0 min.", "PBEsol+U search for the lowest filling of the orbitals (16 atoms, 4 k-points, spin-polarised, light settings): 11 min on 4 vCPUs (Intel Xeon).", "r²SCAN+rVV10 single point with independent-particle optics, 2 runs (16 atoms, 75 k-points, spin-polarised): 2.9 min (1 k-point for the optics, 53 empty bands) and 34 min (130 empty bands, k·p interpolation between the k-points) on 16 vCPUs (Intel Xeon).", "Together these used 22 vCPU-hours."]}}